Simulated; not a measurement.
{"title": "V dissolved in MoP", "series": ["Guests in MoP, between the sites", "Guests in MoP, on the Mo site", "V in conducting borides, oxides and phosphides, between the sites", "V in conducting borides, oxides and phosphides, on a metal's site"], "method": "Plane-wave PAW DFT in our DFT code, in a neutral periodic cell of the ideal crystal, of fixed size, at 0 K, with no zero-point energy or spin–orbit coupling. The learned potential PET-OMat-S 1.0 proposed starting structures, and gives none of the values. r²SCAN relaxed them with quicker settings: a 2×2×2 k-mesh, a smearing of 0.2 eV, coarser grids, larger cores for a host's late metals, and plane waves that fade out around 390 eV. r²SCAN's energies are single points at those structures, on a 5×5×5 mesh (interpolated from a coarser one) with that cutoff at 450 eV and a search for lower electronic and magnetic states, and are extrapolated from a smearing of 0.1 eV to none. PBEsol, RPBE and optB86b-vdW gave single points on the coarse mesh, with spin only where r²SCAN has moments and with those structures stretched to each one's own lattice, and take r²SCAN's correction for the mesh.", "definitions": "A solution energy is that of putting one guest atom in the crystal, and is positive where that costs energy. The guest comes from body-centred cubic V. A removed host atom goes to a reservoir at either of two limits. Each is where the host meets that pure element (body-centred cubic Mo; black P) or, if that comes first, where the other element's vacancies cost nothing. Each method has its own limits, which are named as in r²SCAN. These are outer bounds, which ignore antisites, the host's other compounds and any that the guest would form. A relaxation volume is by how much the defect would swell the crystal at a fixed shape (which the bulk modulus also assumes), from the cell's pressure. The strain energy is roughly what that swelling would take off the solution energy, and hasn't been taken off. A route's highest saddle includes the making of any vacancy, and so is its activation energy in equilibrium, along its easiest direction. Routes and sites that aren't listed aren't compared, and may be lower.", "known_errors": "These solution energies haven't been checked against measurements. Interstitials' barriers in compounds haven't been checked against measurements. In compounds, activation energies were on average 51% off the measured ones, and 9 of 10 were too high. That misses our mark for the values. In tests, a final mesh 1.6 times as dense moved 9 solution energies by 0.03 eV on average (0.9% of their size, and 0.06 eV at most). Cells of twice the size moved 15 solution energies by 0.05 eV on average (1.4% of their size, and 0.19 eV at most). VASP in our DFT code's place moved 9 solution energies by 0.01 eV on average (0.3% of their size, and 0.03 eV at most).", "host": {"name": "MoP", "structure": "WC type", "space_group": "P-6m2 (187)", "r²SCAN lattice constants, Å": [3.236, 3.236, 3.181], "r²SCAN bulk modulus, GPa": 233, "supercell": "128 sites, at least 12.73 Å from their images", "formation energy, eV per atom": {"r²SCAN": -0.71, "PBEsol": -0.76, "RPBE": -0.63, "optB86b-vdW": -0.69}, "r²SCAN mean Bader charges, e": {"Mo": 0.81, "P": -0.81}, "r²SCAN chemical potentials, in eV from the pure elements'": {"Mo-rich": {"Mo": 0.0, "P": -1.41}, "P-rich": {"Mo": -1.41, "P": 0.0}}}, "sites": {"on the Mo site": {"solution energy, eV": {"against pure Mo": {"r²SCAN": -0.34, "PBEsol": -0.33, "RPBE": -0.33, "optB86b-vdW": -0.35}, "Mo-rich": {"r²SCAN": -0.34, "PBEsol": -0.33, "RPBE": -0.33, "optB86b-vdW": -0.35}, "P-rich": {"r²SCAN": -1.75, "PBEsol": -1.86, "RPBE": -1.58, "optB86b-vdW": -1.73}}, "agreement": "r²SCAN, PBEsol, RPBE and optB86b-vdW put its value against pure Mo from -0.35 to -0.33 eV, a spread of 6% of r²SCAN's value.", "in r²SCAN": {"guest's nearest atoms' distances, Å": {"P": [2.41, 2.41, 2.42, 2.42, 2.42, 2.42]}, "guest's Bader charge, e": 1.16, "guest's Bader volume, Å³": 9.6, "guest's moment, μB": 0.0, "relaxation volume, Å³": -2.1, "those distances in the perfect crystal, Å": {"P": [2.45, 2.45, 2.45, 2.45, 2.45, 2.45], "Mo": [3.18, 3.18]}, "guest's distance from the site, Å": 0.0, "largest move of a host atom, Å": 0.04, "strain energy of the fixed cell, eV": 0.0, "atoms around the guest (x y z from it, Å)": "P 1.59 -0.92 -1.57; P 1.59 -0.92 1.57; P 0.00 1.84 -1.57; P 0.00 1.84 1.57; P -1.59 -0.92 1.57; P -1.59 -0.92 -1.57; Mo 0.00 0.00 3.18; Mo 0.00 0.00 -3.18; Mo -1.62 2.80 0.00; Mo 1.62 2.80 0.00; Mo -3.23 0.00 0.00; Mo -1.62 -2.80 0.00; Mo 3.24 0.00 0.00; Mo 1.62 -2.80 0.00"}}, "added, as an interstitial": {"solution energy, eV": {"r²SCAN": 5.03, "PBEsol": 5.13, "RPBE": 4.89, "optB86b-vdW": 4.95}, "agreement": "r²SCAN, PBEsol, RPBE and optB86b-vdW put it from 4.89 to 5.13 eV, a spread of 5% of r²SCAN's value.", "in r²SCAN": {"form": "The guest lies off the sites, 1.95 Å from the nearest.", "guest's nearest atoms' distances, Å": {"P": [2.18, 2.18, 2.18], "Mo": [2.34, 2.34, 2.35]}, "guest's Bader charge, e": 0.78, "guest's Bader volume, Å³": 8.5, "guest's moment, μB": 0.0, "relaxation volume, Å³": 18.0, "atoms around the guest (x y z from it, Å)": "P -1.81 1.04 0.62; P 1.81 1.04 0.61; P 0.00 -2.09 0.61; Mo 0.01 2.09 -1.06; Mo -1.80 -1.06 -1.06; Mo 1.82 -1.05 -1.06; Mo -1.64 -0.95 2.16; Mo 0.01 1.90 2.16; Mo 1.65 -0.95 2.16; P -1.61 0.93 -2.54; P 1.63 0.93 -2.55; P 0.01 -1.88 -2.55", "strain energy of the fixed cell, eV": 0.13}}}, "compared": {"Mo-rich": {"lowest of these sites": {"r²SCAN": "Mo site", "PBEsol": "Mo site", "RPBE": "Mo site", "optB86b-vdW": "Mo site"}, "each route's highest saddle over the guest on its lowest site, eV": {"as an interstitial": {"r²SCAN": 6.21, "PBEsol": 6.34, "RPBE": 6.02, "optB86b-vdW": 6.12}, "by Mo vacancies": {"r²SCAN": 6.29, "PBEsol": 6.53, "RPBE": 5.88, "optB86b-vdW": 6.18}}, "lowest of these routes": {"r²SCAN": "as an interstitial", "PBEsol": "as an interstitial", "RPBE": "by Mo vacancies", "optB86b-vdW": "as an interstitial"}}, "P-rich": {"lowest of these sites": {"r²SCAN": "Mo site", "PBEsol": "Mo site", "RPBE": "Mo site", "optB86b-vdW": "Mo site"}, "each route's highest saddle over the guest on its lowest site, eV": {"as an interstitial": {"r²SCAN": 7.62, "PBEsol": 7.87, "RPBE": 7.27, "optB86b-vdW": 7.49}, "by Mo vacancies": {"r²SCAN": 4.88, "PBEsol": 5.0, "RPBE": 4.63, "optB86b-vdW": 4.81}}, "lowest of these routes": {"r²SCAN": "by Mo vacancies", "PBEsol": "by Mo vacancies", "RPBE": "by Mo vacancies", "optB86b-vdW": "by Mo vacancies"}}}, "run_times": ["r²SCAN relaxation of the perfect supercell, in our DFT code (128 atoms): 72 s on 16 vCPUs (AMD EPYC).", "r²SCAN single points at the full cutoff, on the fine mesh with a search for lower electronic states, and on the coarse mesh, in our DFT code (128 atoms): 1,116 s on 16 vCPUs (Intel Xeon).", "single points in PBEsol, RPBE, optB86b-vdW, in our DFT code (128 atoms): 131 s on 8 vCPUs (AMD EPYC).", "relaxations of a reference crystal or molecule in each functional, in our DFT code, 8 runs (1 to 8 atoms): 5 to 62 s each on 8 vCPUs (AMD EPYC).", "a search for single sites' forms with the learned potential PET-OMat-S 1.0, which only proposes structures (128 atoms): 37 s on 4 vCPUs (AMD EPYC).", "r²SCAN relaxations of one site, in our DFT code (128 atoms): 291 s on 8 vCPUs (AMD EPYC 9755).", "r²SCAN single points at the full cutoff, on the fine mesh with a search for lower electronic states, and on the coarse mesh, in our DFT code, 4 runs (128 to 129 atoms): 40 to 68 s each on one H100.", "single points in PBEsol, RPBE, optB86b-vdW, in our DFT code, 2 runs (128 to 129 atoms): 12 to 26 s each on one H100.", "a search for forms and paths with the learned potential PET-OMat-S 1.0, which only proposes structures (129 atoms): 401 s on 8 vCPUs (Intel Xeon).", "a stretch of the search for the lowest path, which is many r²SCAN relaxations and elastic bands, in our DFT code (129 atoms): 554 s on one H100."]}